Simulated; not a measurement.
{"reaction": "CrO2F2 → CrO2F + F", "what": "Loss of F from difluorodioxochromium as a radical, in the gas", "about": "Each species is calculated as one uncharged molecule in vacuum, in its lowest form found, whatever its form in a real solid, liquid or vapour. Molecules are chosen to fill series, and some have never been made.", "series": ["Loss of F from MO2F2 as a radical, in the gas", "Loss of X from CrO2X2 as a radical, in the gas"], "method": {"program": "The DFT code, in Gaussian basis sets, with all electrons and scalar relativity (X2C).", "structures": "Shapes, conformers and spins were searched with the learned potential OrbMol-v2. The lowest few of each spin were then relaxed in PBE0-D3(BJ), which also gave the harmonic vibrations. That used x2c-TZVPPall on C and H, and the energies' basis on other atoms.", "energies": "Single points on those structures, each with a search for lower electronic states, in x2c-TZVPPall (quadruple zeta from K on) with added diffuse functions, and with no counterpoise correction. Open shells are unrestricted, and so is a singlet where that lowers it. Each species has the spin that is lowest in ωB97M-V, which is the main method. ωB97M(2) is a double hybrid. Its second-order term can fail badly for a partly filled d shell, above all in the first row.", "CCSD(T)": "On restricted Hartree–Fock orbitals, in x2c-TZVPPall, plus MP2's change on going to x2c-QZVPPall with added diffuse functions. Hf to Hg instead have cc-pwCVTZ-PP and cc-pwCVQZ-PP, with core potentials. The valence is correlated, with any shells just under it, and the rest is frozen. It isn't extrapolated to a complete basis.", "thermal_terms": "An ideal gas at 1 bar, of rigid rotors with PBE0-D3(BJ)'s unscaled harmonic vibrations. The entropy of modes under about 100 cm⁻¹ is damped by Grimme's formula. Only one conformer counts, so entropies and free energies of floppy molecules are rough. All the methods share these terms, and the spin–orbit shift.", "charges_and_bond_orders": "Intrinsic charges and spin populations come from the DFT code's own form of intrinsic atomic orbitals, and bond orders are Wiberg–Mayer indices in similar orbitals.", "spin_orbit_coupling": "Only degenerate radicals' first-order lowering is counted, from their PBE0 orbitals, or for a free atom from the DFT code's built-in PBE atom."}, "check_against_measurements": "On 30 measured transition metals' bond enthalpies (nearly all to F, Cl or methyl, and none of them to Zr or Hf), ωB97M-V is off by a mean of 18 kJ/mol (4.8%), and passes the marks that were set beforehand. Its changes between like molecules are 23% off, and 47 of the 49 clear ones have the right sign. The other methods' mean errors are PBE0-D3(BJ) 3.7%, r²SCAN-D4 6.2%, ωB97M(2) 5.3%, CCSD(T) 3.8% on 25. CCSD(T)'s leaves out 1 case with a free Cu atom or opposed spins, withheld by a rule made after this check showed that such values can be far off.", "check_of_the_search": "Of 139 random reactions that were searched again, with 2.5 times the effort and other random starts, 0 of 263 species and 2 of 32 saddles came out over 4 kJ/mol lower. The largest fall in a barrier was 41 kJ/mol (13%). The reaction enthalpies moved by a mean of 0.1 kJ/mol (0.04%). That leaves out 1 whose repeat hadn't ended.", "doubts": ["Some of these results are doubtful; see the notes after them."], "products_less_reactants": {"enthalpy_at_298_K_kJ_per_mol": {"ωB97M-V": 395.7, "PBE0-D3(BJ)": 402.8, "r²SCAN-D4": 464.1, "ωB97M(2)": 463.8, "CCSD(T)": 415.7}, "agreement": "The 5 values agree on its sign. They span 68 kJ/mol, or 17% of ωB97M-V's.", "its_parts_kJ_per_mol": {"ωB97M-V electronic energy": 403.4, "spin–orbit shift": -1.7, "PBE0-D3(BJ) zero-point energy": -11.3, "heating to 298 K": 5.3}, "PBE0-D3(BJ)_entropy_at_298_K_J_per_mol_K": 160, "ωB97M-V_Gibbs_energy_at_1_bar_kJ_per_mol": {"298 K": 348, "500 K": 316, "700 K": 284}, "D3(BJ)_dispersion's_part_of_PBE0's_value_kJ_per_mol": 2.1}, "the_broken_bond_in_PBE0-D3(BJ)": {"ligand": "F", "distances_Å": {"Cr–F": 1.698}, "bond_order": 0.73, "relaxed_force_constant_N_per_m": 506, "ligand's_intrinsic_charge_e": -0.44, "ligand's_Bader_charge_e": -0.55, "electronic_energy_to_part_the_unrelaxed_fragments_kJ_per_mol": 435, "their_relaxation_afterwards_kJ_per_mol": {"the rest": -24, "the ligand": 0}}, "ceilings_on_the_rate": {"method": "A rough ceiling, as no path was searched: the equilibrium constant, times the rate at which the two products would rejoin if every collision of hard spheres 5 Å across did so, and at most kT/h. A barrier to rejoining, a change of spin or the need to line up makes the real rate lower, perhaps by powers of ten. It's the forward rate alone, in the high-pressure limit, so a small molecule at a reactor's pressure can be far slower, and a surface far faster. The rates aren't checked against measurements, and an error of 10 kJ/mol changes one 8-fold at 300 °C. The methods share their entropies, whose error can be tenfold too, and isn't in the spread.", "200 °C": {"log10_of_the_rate_per_s": {"ωB97M-V": -25.4, "PBE0-D3(BJ)": -26.2, "r²SCAN-D4": -32.9, "ωB97M(2)": -32.9, "CCSD(T)": -27.6}, "spread_across_methods_in_powers_of_ten": 7.5, "in_ωB97M-V": {"set_by": "the products' parting", "ΔH_kJ_per_mol": 397, "log10_of_the_prefactor_of_exp(−ΔH/RT)_per_s": 18.4}}, "300 °C": {"log10_of_the_rate_per_s": {"ωB97M-V": -17.8, "PBE0-D3(BJ)": -18.5, "r²SCAN-D4": -24.1, "ωB97M(2)": -24.0, "CCSD(T)": -19.6}, "spread_across_methods_in_powers_of_ten": 6.2, "in_ωB97M-V": {"set_by": "the products' parting", "ΔH_kJ_per_mol": 397, "log10_of_the_prefactor_of_exp(−ΔH/RT)_per_s": 18.4}}, "400 °C": {"log10_of_the_rate_per_s": {"ωB97M-V": -12.5, "PBE0-D3(BJ)": -13.1, "r²SCAN-D4": -17.8, "ωB97M(2)": -17.8, "CCSD(T)": -14.1}, "spread_across_methods_in_powers_of_ten": 5.3, "in_ωB97M-V": {"set_by": "the products' parting", "ΔH_kJ_per_mol": 397, "log10_of_the_prefactor_of_exp(−ΔH/RT)_per_s": 18.3}}}, "species": [{"species": "CrO2F2", "name": "difluorodioxochromium", "formula": "CrF2O2", "spin": "singlet", "starts_relaxed": {"by the learned potential": 16, "by DFT, until clearly higher": 3}, "in_PBE0-D3(BJ)": {"bonds_to_the_centre": [{"ligand": "O", "count": 2, "distances_Å": {"Cr–O": 1.535}, "bond_order": 1.93, "relaxed_force_constant_N_per_m": 927, "ligand's_intrinsic_charge_e": -0.37}, {"ligand": "F", "count": 2, "distances_Å": {"Cr–F": 1.698}, "bond_order": 0.73, "relaxed_force_constant_N_per_m": 506, "ligand's_intrinsic_charge_e": -0.44}], "angles_degrees": {"F–Cr–F": [110], "F–Cr–O": [110], "O–Cr–O": [108]}, "centre's_charge_e": {"intrinsic": 1.63, "Bader": 2.29}, "dipole_moment_D": 0.01, "highest_filled_level_eV": -10.52, "orbital_gap_eV": 5.6, "zero_point_energy_kJ_per_mol": 32.8, "entropy_at_298_K_J_per_mol_K": 302, "strongest_harmonic_infrared_bands_[cm⁻¹,km/mol]": [[308, 5], [333, 8], [770, 80], [821, 183], [1149, 318]], "atoms_Å": "Cr 0.000 0.000 0.000; O -0.221 -1.085 -1.063; O -1.365 0.603 0.361; F 0.702 -0.691 1.383; F 1.011 1.214 -0.623"}}, {"species": "CrO2F", "name": "fluorodioxochromium", "formula": "CrFO2", "spin": "doublet", "⟨S²⟩_in_ωB97M-V": 0.789, "starts_relaxed": {"by the learned potential": 16, "by DFT, until clearly higher": 5}, "in_PBE0-D3(BJ)": {"bonds_to_the_centre": [{"ligand": "O", "count": 2, "distances_Å": {"Cr–O": 1.556}, "bond_order": 1.89, "relaxed_force_constant_N_per_m": 801, "ligand's_intrinsic_charge_e": -0.49}, {"ligand": "F", "count": 1, "distances_Å": {"Cr–F": 1.723}, "bond_order": 0.67, "relaxed_force_constant_N_per_m": 460, "ligand's_intrinsic_charge_e": -0.53}], "angles_degrees": {"F–Cr–O": [121], "O–Cr–O": [114]}, "centre's_charge_e": {"intrinsic": 1.5, "Bader": 2.03}, "centre's_intrinsic_spin_population": 1.28, "dipole_moment_D": 1.09, "highest_filled_level_eV": -9.19, "orbital_gap_eV": 4.46, "zero_point_energy_kJ_per_mol": 21.5, "entropy_at_298_K_J_per_mol_K": 303, "strongest_harmonic_infrared_bands_[cm⁻¹,km/mol]": [[247, 6], [750, 105], [1073, 342]], "atoms_Å": "Cr 0.000 0.000 0.000; O -0.305 0.906 -1.228; O -1.083 0.048 1.117; F 1.598 -0.555 0.327"}}, {"species": "F", "name": "fluorine atom", "formula": "F", "smiles": "[F]", "spin": "doublet", "⟨S²⟩_in_ωB97M-V": 0.752}], "notes_on_the_results": {"doubts": ["The DFT code warned of CrO2F2 in CCSD(T) (failed full ci check), so that method's value is less sure.", "CCSD(T) is unsure for CrO2F, whose T1 diagnostic is 0.046."]}, "run_times": ["search over shapes, conformers and spins, with the learned potential OrbMol-v2, 2 runs (4 to 5 atoms): 15 to 17 s each on 4 vCPUs (AMD EPYC).", "PBE0-D3(BJ) relaxations and vibrations, in the DFT code, 3 runs (1 to 5 atoms): 4 to 354 s each on 4 vCPUs (AMD EPYC).", "single points in four functionals, with PBE0's charges and bond orders, in the DFT code, 3 runs (1 to 5 atoms): 3 to 87 s each on 4 vCPUs (AMD EPYC).", "CCSD(T) in a triple-zeta basis, and MP2 in a quadruple-zeta one, in the DFT code, 2 runs (4 to 5 atoms): 72 to 136 s each on 8 vCPUs (AMD EPYC).", "CCSD(T) in a triple-zeta basis, and MP2 in a quadruple-zeta one, in the DFT code (1 atoms): 4 s on 4 vCPUs (AMD EPYC).", "PBE0-D3(BJ) single points of the two unrelaxed fragments, in the DFT code (4 atoms): 11 s on 4 vCPUs (AMD EPYC)."]}